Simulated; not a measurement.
{"formula": "K2CaInSb2", "space_group": "Ibam", "property": "optical response and colour of a metal", "method": {"name": "r²SCAN+rVV10", "program": "dft", "known_error": "In our tests on 21 metals, its reflectance near 633 nm missed the measured one by 4 percentage points in the median, but by 19 to 28 in copper, TiN and AuAl₂, and in an earlier test by 38 in VN."}, "notes": ["The spectrum is that of independent particles, without local fields or spin–orbit coupling. The free electrons' damping isn't calculated, but taken as 0.1 eV. The transitions between bands are smeared by 0.1 eV, and their lifetimes, which would smooth peaks and dips, are left out.", "A reflectance is a flat surface's at normal incidence, and the colour is that of its mirror reflection in daylight. They and ε are means over polarisations. The film is free-standing and has that mean ε, and the sunlight is AM1.5G. The sphere is far smaller than the wavelength, and a value for a range is a mean over photon energy. The dip is the lowest clear local minimum from 390 to 750 nm, and its place is only rough.", "The lowest plasmon is taken as the first energy at which ε₁ rises through zero with an ε₂ under 2, or under 5 if that zero is sharp. The strongest peak of energy loss can lie far higher."], "values": {"unscreened_plasma_energy_of_free_electrons_eV": 2.03, "least_unscreened_plasma_energy_over_polarisations_eV": 0.6, "polarisation_of_plasmon_and_onset": "along c", "lowest_plasmon_eV": 0.8, "interband_onset_eV": 0.54, "width_of_clear_window_above_plasmon_eV": 0.0, "reflectance_percent": {"450 nm": 36, "550 nm": 31, "633 nm": 34, "650 nm": 33}, "permittivity_at_633_nm": {"ε1": 8.0, "ε2": 8.3}, "dip_in_reflectance": {"wavelength_nm": 510, "reflectance_percent": 30}, "interband_ε2": {"0.5 eV": 1.9, "0.75 eV": 0.89, "1 eV": 3.7, "1.25 eV": 7.7, "1.5 eV": 5.9, "2 eV": 8.3, "3 eV": 9.1, "5 eV": 4.6}, "colour_CIELAB": {"L*": 63, "a*": 5, "b*": -4, "C*": 6}, "sunlight_absorbed_by_an_opaque_piece_percent": 67, "daylight_through_a_10_nm_film_percent": 50, "width_of_hyperbolic_range_eV": 0.43, "absorption_of_a_small_sphere_in_water_um2_per_um3": {"400 to 700 nm": 11, "700 to 1350 nm": 5.1}, "mean_interband_ε2_from_800_to_2500_nm": 4.2}, "structure": {"cell": {"a": 7.034, "b": 16.576, "c": 7.383}, "sites": [["K", "8j", 0.2338, 0.3222, 0], ["Ca", "4a", 0, 0, 0.25], ["In", "4b", 0.5, 0, 0.25], ["Sb", "8j", 0.2456, 0.607, 0]], "relaxed_in": "r²SCAN+rVV10", "starting_structure": "a calculated one from the Alexandria database"}, "ground_state": {"method": "r²SCAN+rVV10", "program": "dft", "energy_above_hull_meV_per_atom": 66, "magnetic_order": "none"}, "notes_on_the_results": {"notes": ["The free electrons' plasma energy is 2.03 eV (1.9 along a, 0.6 along b and 2.9 along c). The plasmon is given for light polarised along c, where the crystal conducts best. With the transitions between bands, the lowest plasmon lies at 0.80 eV, where that polarisation's ε₁ rises through zero and ε₂, with the free electrons' part, is 3.0. With such a loss a zero counts only if its width is under a fifth of its energy, and this one's width is 0.15 eV, which depends on the assumed damping. By axis, the lowest plasmons are: none under 8 eV (a zero at 0.51 eV is too damped) along a, none under 8 eV (a zero at 0.14 eV is too damped) along b and 0.80 eV along c.", "Up to 8 eV, the mean ε₂ of the transitions between bands has local peaks of 2.0 at 0.5 eV, 7.8 at 1.2 eV, 8.3 at 2.0 eV and 14 at 3.7 eV. For light polarised along c, the ε₂ of the transitions between bands first reaches 1 at 0.54 eV. It is over 1 at the plasmon, so no clear window, in which it would stay under 1, opens there.", "At 633 nm, by axis, ε is 6.0 + 4.6i along a, 12 + 5.5i along b and 5.9 + 15i along c. Depending on the polarisation, it reflects 24% along a, 33% along b and 44% along c, a contrast of 19 points by the unrounded values.", "Between 0.5 and 5 eV, a small sphere of it in water absorbs with its most prominent peak at 0.73 eV, where its cross-section for each volume is 8.7 μm² per μm³ and ε is −3.3 + 3.2i for the polarisation that absorbs most. By 5 eV that cross-section has risen further, to 110. The sphere's plasmon needs ε₁ near −3.5 and a small ε₂.", "From 0.3 eV, the lowest energy that is looked at, to 0.73 eV the crystal is hyperbolic: ε₁ is negative for one polarisation and positive for another, and in both larger in size than ε₂. The loss matters least at 0.37 eV, where ε is −11 + 6.6i along a, 10 + 3.4i along b and −47 + 16i along c. Its upper end is set by the negative ε₁, and just beyond it ε is −2.7 + 3.1i along c."]}, "run_times": {"this_property": ["r²SCAN+rVV10 single point with independent-particle optics (12 atoms, 147 k-points, 196 bands, k·p interpolation between the k-points): 55 s on 16 vCPUs (Intel Xeon)."]}}